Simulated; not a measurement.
{"formula": "BaNi6P2", "space_group": "P4/mmm", "property": "electric field gradients and quadrupole couplings", "method": {"name": "r²SCAN", "program": "our DFT code", "known_error": "In our tests on 74 crystals, none a known magnet or with a U, 83 quadrupole couplings lay typically 10% from the measured ones, but small ones can be far off, and in four salts with nearly degenerate d orbitals Fe's Mössbauer splittings were mostly 1.6 to 3 times too large."}, "notes": ["The gradients are for atoms at rest. Vzz is the tensor's principal value of largest size. A coupling is the size of eQVzz/h, for the isotope's tabulated quadrupole moment Q (Stone, IAEA, INDC(NDS)-0833, 2021). A site's number counts its element's sites in the structure's order.", "The gradients are those of the magnetic state, whose order, uneven filling of the orbitals or slight distortion can give a site a gradient or an asymmetry that the structure's symmetry forbids. Where it makes a site's atoms differ, the largest is given. An NQR line leaves out the hyperfine field of that order, which would split it.", "The remaining notes are on the crystal's structure and ground state.", "r²SCAN can give a metal moments that are too large, or that the real one lacks, and can choose the wrong order."], "caution": "Some of these results are doubtful; see the notes after them.", "values": {"sites": {"Ba": {"Vzz_1e21_V_per_m2": -12.3, "asymmetry": 0.0, "Vzz_axis": "along c", "isotope": "137Ba", "quadrupole_coupling_size_MHz": 70.2, "highest_NQR_line_MHz": 35.1}, "Ni1": {"Vzz_1e21_V_per_m2": 0.48, "asymmetry": 0.0, "isotope": "61Ni", "quadrupole_coupling_size_MHz": 1.89, "highest_NQR_line_MHz": 0.946}, "Ni2": {"Vzz_1e21_V_per_m2": 4.22, "asymmetry": 0.0, "isotope": "61Ni", "quadrupole_coupling_size_MHz": 16.5, "highest_NQR_line_MHz": 8.26}, "Ni3": {"Vzz_1e21_V_per_m2": -1.18, "asymmetry": 0.67, "isotope": "61Ni", "quadrupole_coupling_size_MHz": 4.61, "highest_NQR_line_MHz": 2.47}, "P": {"Vzz_1e21_V_per_m2": 1.0, "asymmetry": 0.0}}}, "structure": {"cell": {"a": 3.867, "c": 8.927}, "sites": [["Ba", "1a", 0, 0, 0], ["Ni", "1b", 0, 0, 0.5], ["Ni", "1d", 0.5, 0.5, 0.5], ["Ni", "4i", 0, 0.5, 0.3336], ["P", "2h", 0.5, 0.5, 0.2201]], "relaxed_in": "r²SCAN", "starting_structure": "a calculated one from the Alexandria database"}, "ground_state": {"method": "r²SCAN", "program": "our DFT code", "energy_above_hull_meV_per_atom": 91, "magnetic_order": "ferromagnetic", "kind_of_order_is_decided_in_this_method": false}, "notes_on_the_results": {"notes": ["The gradient at Ni1, Ni2 and Ni3 is less sure than the known error says. In our repeats of gradients over 0.3 × 10²¹ V/m² that passed our other checks, our DFT code's and VASP's sizes differed by over a quarter at 17 of 48 sites of Ni and 12 of 44 of Ir, against 4% of all others.", "At Ni1, Ni2, Ni3 and P, a coarser mesh of k-points may change the gradient by up to a quarter, or by 0.04 × 10²¹ V/m² where it is small.", "The remaining notes are on the crystal's structure and ground state.", "The magnetic order is undecided, since the lowest states are too close to rank with confidence."]}, "run_times": {"this_property": ["Our DFT code, r²SCAN single point with electric field gradients, 2 runs (9 atoms, spin-polarised): 86 s (1,440 k-points) and 2.0 min (2,904 k-points) on 16 vCPUs (AMD EPYC)."]}}